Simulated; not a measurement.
{"formula": "Ti2NbSi6", "space_group": "C222", "property": "surface energy and work function", "of": {"face": "(1 1 0)", "terminations": ["Ti, with 2 Si at 0.66 Å beneath it as cut", "2 Si, with Si at 0.65 Å beneath it as cut"]}, "method": {"name": "r²SCAN on a slab", "program": "dft", "known_error": "In our r²SCAN tests, work functions were 0.2 eV too low on average and up to 0.7 (37 faces of 16 crystals), and five elements' mean surface energies within 21% of measurement; compounds' are untested."}, "notes": ["The surface stress is rough: in our test on one face of a metal, it went from 0.8 to 1.9 N/m with the mesh and the thickness.", "The cut breaks 22.5 Si–Si (2.57 to 2.78 Å), 22.5 Ti–Si (2.58 to 2.80 Å), 6.4 Nb–Si (2.72 Å), 3.2 Ti–Nb (3.22 Å) and 3.2 Ti–Ti (3.23 Å) bonds per nm², for the two new faces together.", "The slab's two sides differ, so its energy and stress are their means, and any pair of numbers is in the order of the terminations.", "The slab is bare and stoichiometric. A learned potential (PET-OMat) chose its cut and starting positions, from which r²SCAN relaxed it, with its middle held. A reconstruction may have been missed, and no other thickness was tried."], "values": {"mean_surface_energy_J_per_m2": 2.08, "work_function_eV": [3.33, 4.37], "mean_tensile_surface_stress_averaged_over_directions_N_per_m": 0.5, "outer_atoms_move_out_from_slab_middle_A": [{"Ti": -0.2}, {"Si": {"least": -0.47, "greatest": -0.2}}]}, "structure": {"cell": {"a": 4.745, "b": 8.186, "c": 6.571}, "sites": [["Ti", "4k", 0.25, 0.25, 0.6672], ["Nb", "2a", 0, 0, 0], ["Si", "4g", 0, 0.3365, 0], ["Si", "8l", 0.237, 0.4193, 0.3358]], "relaxed_in": "r²SCAN", "starting_structure": "a calculated one, made by putting other elements into a structure from the Materials Project or the Crystallography Open Database and relaxing it with the learned potential PET-OMat", "slab": {"atoms": 27, "thickness_A": 12.3, "surface_cell": {"a": 4.73, "b": 6.57, "gamma": 90.0}}}, "ground_state": {"method": "r²SCAN", "program": "dft", "energy_above_hull_meV_per_atom": 14, "magnetic_order": "none"}, "notes_on_the_results": {"notes": ["Another cut of this face gives 1.98 J/m²."]}, "run_times": {"this_property": ["The learned potential PET-OMat, first guess at the structure, which DFT may not use (9 atoms): 8 s on 4 vCPUs (Intel Xeon).", "The learned potential PET-OMat, screening and relaxations of candidate slabs, 3 runs (at most 112 atoms): from 46 s (1 face) to 4.3 min (14 faces) on 16 vCPUs (AMD EPYC), summing to 6.5 min.", "r²SCAN relaxation in a fixed cell (18 atoms, 64 k-points, cell with vacuum, 6 steps): 75 s on 4 vCPUs (Intel Xeon Platinum 8375C).", "r²SCAN relaxation in a fixed cell, 4 runs (cell with vacuum): from 46 s (27 atoms, 48 k-points, 6 steps) to 94 s (54 atoms, 24 k-points, 6 steps) on 16 vCPUs (Intel Xeon), summing to 4.8 min.", "r²SCAN single point (18 atoms, 144 k-points, cell with vacuum): 52 s on 4 vCPUs (AMD EPYC).", "r²SCAN single point, 9 runs: from 8 s (9 atoms, 1,440 k-points) to 88 s (27 atoms, 108 k-points, cell with vacuum) on 16 vCPUs (Intel Xeon), summing to 7.1 min.", "Together these used 5.1 vCPU-hours.", "These runs were for 5 cuts of its faces together."]}}